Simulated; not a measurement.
{"material": "amorphous Si₇₀Na₃₀ oxide", "family": "silicate glasses and oxynitrides", "design": {"base": "Si", "second": "Na", "second_percent": 30, "third": null, "third_percent": 0, "fourth": null, "fourth_percent": 0, "nitrogen": 0}, "nominal_atomic_percent": {"Na": 11.76, "O": 60.78, "Si": 27.45}, "method": "One cell of this glass, which learned potentials quenched from the melt and DFT then relaxed. One cell's values scatter about the glass's. Springs kept the hot anions from pairing. So fast a quench leaves more disorder than a real glass has, and the composition may really crystallise or unmix. VASP then calculated the cells in r²SCAN+rVV10 at one k-point, without spin. A cell counts as relaxed if no force is over 0.15 eV/Å. A learned potential proposes how the ions follow a strain or a field, and directions in which it slides are pinned. That can leave one cell's modulus a fifth too high. The moduli are Voigt's averages, an upper bound. Neighbours are counted within 1.32 times the cation's usual distance to its three nearest anions, and their means are over the cations. The mean bond length averages each kind of bond's median. The formation energy is from the elements' crystals and molecules, whose runs had their own cutoff and k-meshes, with no correction. The electrons' responses are plain r²SCAN's. The spectrum is of independent electrons on a finer mesh, with the empty bands raised by HSE06's shift. Tauc's line is fitted where α is 30,000 to 200,000 per cm, and no gap is given where it ends well below the cells' lowest transitions. The index is at 633 nm, from ε∞ in a finite field, with that spectrum's dispersion.", "check_against_measurements": {"summary": "Against measurements on dense films and bulk glasses of oxides and oxynitrides, this method's mean error, and its root-mean-square error in a change, were: density 1% low and 5% (45 cases); Young's modulus 18% low and 21% (29 cases); index 1% high and 3% (34 cases); dielectric constant κ 3% low and 37% (76 cases); Tauc gap 13% low and 23% (31 cases, and 1 with no value). Over amorphous materials of all sorts, they were 1% high and 2% for 50 bond lengths, and 1% high and 13% for 53 coordination numbers. No formation energy or thermal conductivity was compared.", "properties": {"density": {"bar": "met", "least_change_taken_as_resolved": "12%"}, "Young's modulus": {"bar": "missed, with an error in a change of 21% (23% among films), against a bar of 11% and 64% for predicting no change", "least_change_taken_as_resolved": "26%"}, "refractive index": {"bar": "missed, with an error in a change of 4.1% among films, against a bar of 3.5% and 19% for predicting no change", "least_change_taken_as_resolved": "7%"}, "dielectric constant κ": {"bar": "missed, with an error in a change of 37% (45% among films), against a bar of 15% and 90% for predicting no change", "least_change_taken_as_resolved": "57%"}, "Tauc gap": {"bar": "missed, with an error in a change of 23%, against a bar of 9% and 39% for predicting no change", "least_change_taken_as_resolved": "26%"}, "mean bond length": {"bar": "missed, with an error in a change of 2.7% among films, against a bar of 2% and 22% for predicting no change", "least_change_taken_as_resolved": "4%"}, "mean coordination number": {"bar": "missed, with an error in a change of 13% (15% among films), against a bar of 10% and 69% for predicting no change", "least_change_taken_as_resolved": "17%"}}}, "atoms_in_the_cell": {"Na": 12, "O": 62, "Si": 28}, "density_g_per_cm3": 2.274, "youngs_modulus_gpa": 48.647, "mean_coordination": 4.35, "mean_bond_length_angstrom": 1.905, "formation_energy_ev_per_atom": -2.842, "bulk_modulus_gpa": 26.646, "shear_modulus_gpa": 20.342, "failures": [], "structure_from_the_learned_potential": {"cubic_cell_side_angstrom": 11.48, "positions_angstrom": {"Na": [[1.414, 5.542, 8.296], [10.598, 10.277, 1.582], [2.011, 8.252, 9.767], [4.79, 10.751, 11.035], [8.677, 7.022, 3.198], [7.31, 1.448, 1.672], [8.584, 3.298, 5.145], [6.311, 3.742, 8.02], [4.061, 2.787, 1.46], [7.043, 4.313, 2.935], [5.029, 9.559, 5.09], [9.428, 7.016, 11.274]], "O": [[7.898, 5.54, 4.73], [6.114, 1.399, 6.191], [1.287, 4.058, 3.051], [6.085, 3.582, 1.142], [1.378, 10.804, 4.36], [3.227, 6.147, 5.897], [1.75, 3.061, 7.231], [9.716, 3.609, 9.733], [5.141, 8.748, 0.842], [8.708, 0.385, 8.007], [7.155, 3.632, 10.212], [0.945, 8.78, 2.876], [2.777, 0.991, 2.733], [9.028, 3.101, 0.709], [9.34, 0.647, 5.406], [11.268, 8.364, 0.531], [10.963, 1.626, 7.214], [10.635, 10.468, 6.979], [2.68, 4.512, 0.83], [11.401, 3.436, 5.291], [4.231, 8.306, 7.072], [2.456, 6.022, 10.122], [10.146, 3.537, 3.013], [3.581, 9.847, 9.324], [9.317, 5.946, 8.654], [5.149, 10.654, 7.295], [4.786, 5.288, 3.866], [6.687, 5.896, 11.266], [6.373, 6.845, 2.176], [3.952, 1.627, 7.532], [4.856, 0.436, 4.083], [8.448, 3.722, 7.351], [11.062, 4.273, 7.696], [0.421, 1.603, 3.54], [6.02, 7.381, 4.749], [9.232, 5.624, 1.598], [9.928, 7.877, 6.97], [7.466, 7.03, 7.004], [7.202, 8.207, 11.31], [2.465, 8.493, 0.868], [2.389, 1.443, 5.341], [4.625, 4.358, 10.519], [3.847, 3.57, 5.705], [3.741, 10.078, 2.597], [4.41, 6.506, 0.442], [2.636, 8.605, 5.119], [8.358, 1.367, 10.429], [3.989, 7.617, 2.971], [0.096, 8.663, 5.249], [5.918, 8.692, 8.982], [1.142, 6.409, 1.85], [6.259, 1.071, 8.772], [5.715, 5.264, 6.306], [5.026, 0.636, 1.358], [1.687, 7.593, 7.528], [6.989, 2.176, 3.833], [8.523, 8.337, 9.092], [9.147, 9.515, 5.006], [9.112, 11.176, 2.838], [11.442, 4.26, 0.84], [7.418, 10.538, 10.015], [7.111, 11.039, 4.615]], "Si": [[4.203, 0.156, 2.601], [3.816, 8.685, 1.746], [7.228, 8.922, 9.871], [4.338, 5.082, 5.447], [5.294, 6.785, 3.388], [7.707, 0.46, 9.263], [8.781, 7.273, 7.903], [6.11, 4.376, 11.267], [8.57, 2.963, 10.643], [9.933, 4.233, 1.507], [8.726, 10.98, 4.336], [6.312, 0.996, 4.609], [5.339, 0.764, 7.45], [6.894, 6.268, 5.693], [1.762, 0.825, 3.987], [4.609, 9.368, 8.254], [1.287, 4.839, 1.593], [9.524, 4.359, 8.289], [1.003, 7.976, 1.447], [0.083, 3.174, 3.702], [1.326, 9.192, 4.382], [3.017, 2.406, 6.453], [9.904, 0.435, 6.911], [0.169, 3.042, 6.841], [3.488, 5.422, 11.117], [2.835, 7.658, 6.486], [5.96, 7.216, 0.544], [10.317, 9.147, 6.081]]}}, "structure_relaxed_by_dft": {"cubic_cell_side_angstrom": 11.447, "positions_angstrom": {"Na": [[1.428, 5.527, 8.242], [10.557, 10.261, 1.509], [2.013, 8.241, 9.738], [4.839, 10.744, 11.01], [8.659, 7.058, 3.177], [7.306, 1.417, 1.676], [8.539, 3.29, 5.145], [6.274, 3.746, 7.993], [4.068, 2.784, 1.465], [7.089, 4.331, 2.89], [5.096, 9.521, 5.128], [9.389, 6.989, 11.236]], "O": [[7.896, 5.546, 4.715], [6.084, 1.387, 6.177], [1.279, 4.034, 3.054], [6.065, 3.613, 1.129], [1.406, 10.771, 4.334], [3.204, 6.123, 5.91], [1.737, 3.052, 7.239], [9.693, 3.597, 9.715], [5.118, 8.71, 0.771], [8.658, 0.363, 7.984], [7.129, 3.616, 10.163], [0.989, 8.743, 2.851], [2.771, 1.009, 2.697], [8.983, 3.09, 0.723], [9.309, 0.644, 5.389], [11.203, 8.31, 0.533], [10.906, 1.632, 7.236], [10.619, 10.44, 6.962], [2.668, 4.467, 0.811], [11.357, 3.405, 5.287], [4.228, 8.259, 7.089], [2.429, 6.015, 10.094], [10.095, 3.536, 3.017], [3.59, 9.844, 9.325], [9.253, 5.936, 8.66], [5.194, 10.586, 7.303], [4.752, 5.274, 3.863], [6.662, 5.901, 11.162], [6.36, 6.82, 2.163], [3.903, 1.556, 7.504], [4.825, 0.411, 4.071], [8.406, 3.714, 7.336], [11.018, 4.291, 7.675], [0.391, 1.582, 3.502], [5.995, 7.368, 4.728], [9.183, 5.616, 1.59], [9.935, 7.842, 6.965], [7.452, 7.057, 6.978], [7.239, 8.192, 11.33], [2.443, 8.442, 0.809], [2.356, 1.482, 5.295], [4.602, 4.347, 10.444], [3.856, 3.559, 5.742], [3.71, 10.063, 2.504], [4.401, 6.452, 0.467], [2.66, 8.581, 5.11], [8.337, 1.355, 10.41], [3.977, 7.612, 2.934], [0.108, 8.641, 5.21], [5.896, 8.609, 9.02], [1.154, 6.373, 1.849], [6.22, 1.084, 8.767], [5.708, 5.273, 6.3], [5.055, 0.66, 1.354], [1.657, 7.604, 7.514], [6.956, 2.177, 3.814], [8.513, 8.351, 9.07], [9.114, 9.478, 5.014], [9.076, 11.117, 2.818], [11.399, 4.233, 0.84], [7.361, 10.512, 10.0], [7.082, 10.997, 4.604]], "Si": [[4.195, 0.164, 2.572], [3.793, 8.656, 1.688], [7.219, 8.89, 9.882], [4.325, 5.071, 5.45], [5.267, 6.763, 3.367], [7.668, 0.462, 9.245], [8.764, 7.271, 7.89], [6.083, 4.374, 11.2], [8.54, 2.953, 10.62], [9.891, 4.224, 1.511], [8.698, 10.936, 4.325], [6.281, 0.992, 4.592], [5.32, 0.742, 7.438], [6.883, 6.273, 5.677], [1.75, 0.831, 3.948], [4.616, 9.321, 8.267], [1.287, 4.801, 1.591], [9.483, 4.354, 8.277], [0.995, 7.931, 1.429], [0.065, 3.154, 3.698], [1.351, 9.161, 4.356], [2.994, 2.39, 6.444], [9.867, 0.432, 6.899], [0.155, 3.04, 6.843], [3.47, 5.397, 11.08], [2.824, 7.643, 6.484], [5.956, 7.19, 0.534], [10.309, 9.112, 6.067]]}}, "run_times": ["melt and quench on the learned potential PET-MAD-S 1.6 (with VASP's single points, to correct its pressure), 6 runs (102 atoms): 3,585 to 5,004 s each on 4 vCPUs (AMD EPYC, Intel Xeon).", "r²SCAN+rVV10 relaxation in VASP, 6 runs (102 atoms): 638 to 1,547 s each on 16 vCPUs (AMD EPYC, Intel Xeon).", "r²SCAN response to a field in VASP, 4 runs (102 atoms): 1,734 to 2,441 s each on 16 vCPUs (AMD EPYC).", "r²SCAN response to a field in VASP (again, by damped steps, as the Born charges had missed their sum rule), 2 runs (102 atoms): 2,360 to 3,085 s each on 16 vCPUs (AMD EPYC).", "r²SCAN+rVV10 force constants in VASP, 4 runs (102 atoms): 870 to 1,623 s each on 16 vCPUs (AMD EPYC, Intel Xeon).", "r²SCAN+rVV10 elastic constants in VASP, 6 runs (102 atoms): 1,484 to 4,879 s each on 16 vCPUs (AMD EPYC, Intel Xeon).", "HSE06 levels in VASP, 4 runs (102 atoms): 142 to 155 s each on 16 vCPUs (AMD EPYC, Intel Xeon).", "r²SCAN optical spectrum in VASP, 4 runs (102 atoms): 562 to 1,079 s each on 16 vCPUs (AMD EPYC)."]}